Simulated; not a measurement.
{"formula": "K2LiAgCl4", "space_group": "Imma", "property": "relaxed structure and formation energy", "method": {"name": "r²SCAN+rVV10", "program": "dft"}, "notes": ["The hull is built from a list of measured and predicted phases of these elements, in the same method. Most of those were relaxed by a learned potential and then loosely by DFT, which in a few left the potential's cell as it was.", "In our tests the cohesive energies of 22 transition metals missed by 0.4 eV per atom on average, and a compound carries its elements' errors in proportion.", "A label such as K1 counts that element's sites, in the structure's order.", "The formation energy is relative to bcc K, bcc Li, fcc Ag and Cl₂ molecules.", "Our list of phases has no other structure of this formula, so none was compared.", "r²SCAN+rVV10 puts Cu's and Ag's filled d levels too high, so such a compound's gap is typically 1 to 2 eV too narrow, and can close."], "structure": {"cell": {"a": 8.03, "b": 8.277, "c": 11.542}, "sites": [["K", "4a", 0, 0, 0], ["K", "4c", 0.25, 0.25, 0.25], ["Li", "4d", 0.25, 0.25, 0.75], ["Ag", "4b", 0, 0, 0.5], ["Cl", "8h", 0, 0.0317, 0.741], ["Cl", "8i", 0.2293, 0.25, 0.5173]], "relaxed_in": "r²SCAN+rVV10", "before_relaxation": {"source": "a calculated one from the Alexandria database", "space_group": "C2/c", "cell": {"a": 11.528, "b": 11.938, "c": 8.156, "beta": 133.36}, "sites": [["K", "4a", 0, 0, 0], ["K", "4c", 0.25, 0.25, 0], ["Li", "4b", 0, 0.5, 0], ["Ag", "4d", 0.25, 0.25, 0.5], ["Cl", "8f", 0.0064, 0.2644, 0.482], ["Cl", "8f", 0.2162, 0.4947, 0.4744]]}}, "values": {"formation_energy_eV_per_atom": -1.792, "energy_above_hull_meV_per_atom": 51, "cohesive_energy_eV_per_atom": 3.28, "band_gap_eV": 3.62, "gap_is_direct": false, "least_direct_gap_eV": 3.73, "density_g_per_cm3": 2.9, "volume_Å3_per_atom": 23.97, "magnetic_order": "none", "dimensions_of_bonding": 3, "is_polar": false, "nearest_neighbours_Å": {"Li–Cl": 2.69, "Ag–Cl": 2.78, "K–Cl": 3.0}, "neighbours": {"K1": "6 Cl (2 at 3.00 and 4 at 3.01 Å) [KCl₆ octahedron, angles 83 to 97°]", "K2": "6 Cl (4 at 3.08 and 2 at 3.09 Å) [KCl₆ octahedron, angles 82 to 98°]", "Li": "6 Cl (2 at 2.69 and 4 at 2.70 Å) [LiCl₆ octahedron, angles 84 to 96°]", "Ag": "6 Cl (4 at 2.78 and 2 at 2.79 Å) [AgCl₆ octahedron, angles 82 to 98°]", "Cl1": "2 Li at 2.70 Å, 1 Ag at 2.79 Å and 3 K (1 at 3.00 and 2 at 3.08 Å)", "Cl2": "1 Li at 2.69 Å, 2 Ag at 2.78 Å and 3 K (2 at 3.01 and 1 at 3.09 Å)"}, "lowest_mixture_of_other_formulas": [{"formula": "KCl", "space_group": "Fm-3m", "share_of_atoms": 0.5, "formation_energy_eV_per_atom": -2.288, "structure_is_from": "the Materials Project"}, {"formula": "AgCl", "space_group": "Fm-3m", "share_of_atoms": 0.25, "formation_energy_eV_per_atom": -0.673, "structure_is_from": "the Materials Project"}, {"formula": "LiCl", "space_group": "Fm-3m", "share_of_atoms": 0.25, "formation_energy_eV_per_atom": -2.126, "structure_is_from": "the Materials Project"}], "energy_above_that_mixture_meV_per_atom": 51}, "notes_on_the_results": {"notes": ["DFT reaches this structure both by itself and after a learned potential has taken the relaxation's first steps. No distortion of lower symmetry was looked for, except any that an order of spins or orbitals brings, so the crystal may be unstable against one.", "The crystal's relaxation began in space group C2/c with 16 atoms in the primitive cell, and ended within 0.03 Å of the higher symmetry of space group Imma.", "Through its 6 Cl, Li shares edges with 2 Li and 4 Ag. Through its 6 Cl, Ag shares edges with 4 Li and 2 Ag. That count leaves out K.", "No moments survive from a start with parallel spins.", "The band gap is indirect, from the zone-boundary point k = (0.5, 0, 0.5) to Γ. The least direct gap lies at Γ. Here k is in the reciprocal axes of the conventional cell."], "on_the_method": {"known_error": "On compounds with a large volume per atom in our tests, it missed measured formation enthalpies by 0.06 eV per atom and volumes by 1.7% on average. Its competing phases and elements may have used any of our builds. Put on one zero, their energies agreed within 0.13 meV per atom in nine of ten, but about one magnetic run in fifty ended in another state."}}, "run_times": {"relaxation_and_ground_state": ["The learned potential PET-MAD, first guess at the structure, which DFT may not use (16 atoms): 16 s on 4 vCPUs (AMD EPYC).", "r²SCAN+rVV10 single point, 3 runs (16 atoms): from 8 s (3×3×3 k-mesh, spin-polarised) to 8 s (5×5×5 k-mesh) on 16 vCPUs (Intel Xeon), summing to 24 s.", "r²SCAN+rVV10 relaxation, 2 runs (16 atoms): 13 s (16 k-points, 4 steps) and 14 s (3×3×3 k-mesh, 6 steps) on 16 vCPUs (Intel Xeon).", "r²SCAN+rVV10 single point with band energies, 2 runs (16 atoms, 3×3×3 k-mesh): 10 s (bands at 20 k-points) and 16 s (bands at 55 k-points) on 16 vCPUs (Intel Xeon).", "r²SCAN+rVV10 single point with band energies (16 atoms, 3×3×3 k-mesh, bands at 15 k-points): 19 s on 4 vCPUs (Intel Xeon).", "Together these used 23 vCPU-minutes."]}}